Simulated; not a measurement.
{"formula": "PbBr2", "space_group": "Pnma", "property": "relaxed structure and formation energy", "method": {"name": "r²SCAN+rVV10", "program": "dft", "known_error": "On compounds with a large volume per atom in our tests, it missed measured formation enthalpies by 0.06 eV per atom and volumes by 1.7% on average. Its competing phases and elements may have used one too. Put on one zero, their energies agreed within 0.13 meV per atom in nine of ten, but about one magnetic run in fifty ended in another state."}, "notes": ["A learned potential took the relaxation's first steps, and DFT finished it. No distortion of lower symmetry was looked for, except any that an order of spins or orbitals brings, so the crystal may be unstable against one.", "The values with spin–orbit coupling rest on a further run, with no atom moved. All the others leave it out. In our tests on four compounds of Pb, formation energies lay 0.12 eV per atom below measured enthalpies on average without the coupling, and 0.03 below with it.", "The hull is built from a list of measured and predicted phases of these elements, in the same method. Most of those were relaxed by a learned potential and then loosely by DFT, which in a few left the potential's cell as it was.", "Without spin–orbit coupling, which lowers free atoms of Tl, Pb, Bi and Po, the cohesive energy is too high.", "A label such as Br1 counts that element's sites, in the structure's order.", "The formation energy is relative to fcc Pb and solid Br₂.", "Without spin–orbit coupling, the gap in r²SCAN+rVV10 of a halide of Tl or Pb is typically about 10% too narrow.", "With spin–orbit coupling a gap in r²SCAN+rVV10 is usually too narrow, so it needn't be nearer the real one than the gap without."], "structure": {"cell": {"a": 8.004, "b": 4.725, "c": 9.58}, "sites": [["Pb", "4c", 0.2344, 0.25, 0.0895], ["Br", "4c", 0.0172, 0.25, 0.8384], ["Br", "4c", 0.1419, 0.25, 0.4206]], "relaxed_in": "r²SCAN+rVV10", "before_relaxation": {"source": "a measured one from the Crystallography Open Database", "space_group": "Pnma", "cell": {"a": 8.068, "b": 4.767, "c": 9.466}, "sites": [["Pb", "4c", 0.235, 0.25, 0.087], ["Br", "4c", 0.02, 0.25, 0.83], ["Br", "4c", 0.14, 0.25, 0.43]]}}, "values": {"formation_energy_eV_per_atom": -1.055, "energy_above_hull_meV_per_atom": 0, "cohesive_energy_eV_per_atom": 3.08, "band_gap_eV": 3.54, "gap_is_direct": false, "least_direct_gap_eV": 3.66, "density_g_per_cm3": 6.73, "volume_Å3_per_atom": 30.2, "magnetic_order": "none", "formation_energy_with_spin_orbit_eV_per_atom": -0.957, "band_gap_with_spin_orbit_eV": 2.89, "least_direct_gap_with_spin_orbit_eV": 3.0, "dimensions_of_bonding": 3, "is_polar": false, "nearest_neighbours_Å": {"Pb–Br": 2.97}, "neighbours": {"Pb": "7 Br at 2.97 to 3.26 Å [2 more Br at 3.90 Å]", "Br1": "3 Pb (1 at 2.97 and 2 at 3.18 Å)", "Br2": "4 Pb (2 at 3.03 and 2 at 3.26 Å)"}, "lowest_mixture_of_other_formulas": [{"formula": "PbBr3", "space_group": "C2/m", "share_of_atoms": 0.889, "formation_energy_eV_per_atom": -0.745, "structure_is_from": "Alexandria"}, {"formula": "Pb", "share_of_atoms": 0.111}], "energy_above_that_mixture_meV_per_atom": -393}, "measured": ["Measured at an unlisted temperature: a = 8.068 Å, b = 4.767 Å and c = 9.466 Å (Wyckoff, Crystal Structures, volume 1, 1963; COD 9009196). The relaxed volume is 0.5% smaller. In the measured cell, the relaxed fractional coordinates put every atom within 0.09 Å of its measured place.", "The measured enthalpy of formation is −0.963 eV per atom, taken here to be of the form with space group Pnma (quoted on the web site chm.uri.edu). Measured enthalpies take bromine as liquid, and the calculation as solid.", "The measured band gap is 4.1 eV, below 8 K, by two-photon excitation spectroscopy, on a single crystal, taken here to be of the form with space group Pnma (Iwanaga and Hayashi, arXiv:cond-mat/0208320, 2002).", "The measured optical gap is about 3.97 eV, the peak of an exciton, below 8 K, from polarised reflection spectra, on a single crystal, taken here to be of the form with space group Pnma (Iwanaga et al., Physical Review B, 2000).", "The measured melting point is 644 K (quoted by Seko et al., arXiv:1310.1546, 2013).", "The measured heat capacity is 26.7 J/(K·mol of atoms), at 298 K (quoted by the CRC Handbook of Chemistry and Physics, 2000).", "The measured standard entropy is 53.83 J/(K·mol of atoms), at 298 K (quoted by the CRC Handbook of Chemistry and Physics, 2000).", "A measured enthalpy of formation is usually for about 298 K, and from the elements in their standard states. It includes zero-point motion and the heat that the compound and its elements take up from 0 K, which a calculated formation energy leaves out.", "A measured gap includes the effects of vibrations and of spin–orbit coupling, which usually narrow it, and an optical one is lower again by the exciton's binding. Where the gap is indirect, a value that isn't said to be direct or indirect may be the lowest direct gap.", "Measured: band gap 4.1 eV (8 K, two-photon excitation spectroscopy).", "Measured: cohesive energy 2.4 eV per atom.", "Measured: cohesive energy 166.3 kcal/mol, or 2.404 eV per atom.", "Measured: density 6.66 g/cm³.", "Measured: density 6.69 g/cm³ (orthorhombic, 298 K).", "Measured: formation enthalpy -278.7 kJ/mol (orthorhombic, 298 K).", "Measured: formation enthalpy -278.7 kJ/mol (standard enthalpy quoted from a thermochemical table).", "Measured: optical gap 3.93 eV (8 K, two-photon excitation spectroscopy).", "Measured: volume 30.34 Å³/atom (diffraction).", "Measured: volume 30.32 Å³/atom (diffraction)."], "notes_on_the_results": {"notes": ["Through its 7 Br, Pb shares edges with 6 Pb, and corners with 6 Pb.", "Another structure of this formula, one from our own calculations in space group C2/c, lies 7 meV per atom above the crystal.", "No moments survive from a start with parallel spins.", "The band gap is indirect, from a point near k = (0.39, 0.45, 0.03) to a point near k = (0.37, 0, 0.41). The least direct gap lies at a point near k = (0.37, 0, 0.37). Here k is in the reciprocal axes of the conventional cell."]}, "run_times": {"relaxation_and_ground_state": ["r²SCAN+rVV10 single point, 2 runs (12 atoms): 4 s (24 k-points) and 8 s (45 k-points, spin-polarised) on 4 vCPUs (AMD EPYC).", "r²SCAN+rVV10 relaxation, 2 runs (12 atoms): 5 s (45 k-points, 7 steps) and 16 s (108 k-points, 2 steps) on 16 vCPUs (AMD EPYC).", "r²SCAN+rVV10 single point with band energies, 4 runs (12 atoms, 45 k-points): from 5 s to 9 s (both of those: bands at 77 k-points) on 16 vCPUs, summing to 26 s.", "r²SCAN+rVV10+SOC single point with band energies, 2 runs (12 atoms, 24 k-points): 7 s (with a search for the band edges over many further k-points) and 11 s (bands at 16 k-points) on 16 vCPUs (AMD EPYC).", "Together these used 18 vCPU-minutes."]}}